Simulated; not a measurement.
{"formula": "Co2Pt", "space_group": "Cmcm", "property": "orbital make-up of the electronic states", "method": {"name": "r²SCAN, with Löwdin's projections of the states", "program": "our DFT code", "known_error": "In our tests on 61 crystals, our DFT code and VASP agreed within 0.05 eV on a centre and 1 point on a share nine times in ten, but another choice of orbitals often changes a share by 10 to 60% of itself, and typically moves a centre by 0.1 eV, or by 0.3 for an early metal's d and 0.7 for a metal's p."}, "notes": ["Our DFT code projects the states on free atoms' orbitals, made orthogonal by Löwdin's method, and our own script averages over energy, so counts and shares are approximate.", "A shell's centre is the mean energy of the middle 80% of its filled states, over all its element's atoms, and its marks are the means around their 10% and 90% points. Its count includes its share of the bonds, so a formally empty shell has one too.", "Energies are from the Fermi level, and states are counted down to −12 eV. A shell may have gaps between its marks, so its centre is a mean and needn't be a level. Weight in a distant band can pull a mark far out, and the centre too.", "Densities of states are of both spins, and are converged to about 5%, except beside narrow peaks and in dips. Those at the Fermi level are averaged over about 0.1 eV, so beside a steep edge they take in its tail.", "The rest of the states lies in shells that aren't named, such as most elements' outer s, or in no orbital, as between the atoms. Most metals' empty p shells aren't projected on, so their neighbours' counts and shares take in part of that weight.", "These states are calculated without spin–orbit coupling, which would split Pt 5d.", "The remaining notes are on the crystal's structure and ground state.", "r²SCAN puts the magnetic metals Cr, Fe and Co too low in energy beside many of their compounds, so one that has been made can seem unstable, most of all where that element is among its competing phases.", "r²SCAN can give a metal moments that are too large, or that the real one lacks, and can choose the wrong order."], "values": {"filled_shells": {"Co 3d": {"electrons_per_atom": 7.7, "centre_eV": -2.74, "lower_mark_eV": -5.2, "upper_mark_eV": -0.8}, "Pt 5d": {"electrons_per_atom": 9.0, "centre_eV": -4.04, "lower_mark_eV": -6.2, "upper_mark_eV": -1.3}}, "states_at_the_fermi_level_per_eV_per_atom": 0.53, "mean_states_per_eV_per_atom_in_ranges_from_the_fermi_level": {"−1.5 to 0 eV": 1.21, "−0.3 to 0 eV": 0.65, "0 to 0.3 eV": 0.61, "0 to 1.5 eV": 1.05}, "shares_at_the_fermi_level_percent": {"Co 3d": 66, "Pt 5d": 17, "the rest": 17}, "states_at_the_fermi_level_per_eV_per_atom_of_its_element": {"Co 3d": 0.52, "Pt 5d": 0.27}}, "structure": {"cell": {"a": 7.995, "b": 4.482, "c": 4.162}, "sites": [["Co", "8g", 0.1761, 0.1665, 0.25], ["Pt", "4c", 0, 0.6843, 0.25]], "relaxed_in": "r²SCAN", "starting_structure": "a calculated one from the Alexandria database"}, "ground_state": {"method": "r²SCAN", "program": "our DFT code", "energy_above_hull_meV_per_atom": 40, "magnetic_order": "ferromagnetic"}, "notes_on_the_results": {"notes": ["Within 1.5 eV of the Fermi level the density of states, per eV and atom and averaged over about 0.1 eV, is highest (2.14) at the lower end of that range. Within 1.5 eV of the Fermi level it is lowest (0.36) at the upper end of that range."]}, "run_times": {"this_property": ["Our DFT code, r²SCAN single point with density of states (6 atoms, 9×9×9 k-mesh, 4,624-point k-mesh for the density of states, spin-polarised): 45 s on 16 vCPUs (AMD EPYC)."]}}